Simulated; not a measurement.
{"material": "amorphous Al₆₈Ba₃₂ oxide", "family": "silicate glasses and oxynitrides", "design": {"base": "Al", "second": "Ba", "second_percent": 32, "third": null, "third_percent": 0, "fourth": null, "fourth_percent": 0, "nitrogen": 0}, "nominal_atomic_percent": {"Al": 29.06, "Ba": 13.68, "O": 57.26}, "method": "One cell of this glass, which learned potentials quenched from the melt and DFT then relaxed. One cell's values scatter about the glass's. Springs kept the hot anions from pairing. So fast a quench leaves more disorder than a real glass has, and the composition may really crystallise or unmix. VASP then calculated the cells in r²SCAN+rVV10 at one k-point, without spin. A cell counts as relaxed if no force is over 0.15 eV/Å. A learned potential proposes how the ions follow a strain or a field, and directions in which it slides are pinned. That can leave one cell's modulus a fifth too high. The moduli are Voigt's averages, an upper bound. Neighbours are counted within 1.32 times the cation's usual distance to its three nearest anions, and their means are over the cations. The mean bond length averages each kind of bond's median. The formation energy is from the elements' crystals and molecules, whose runs had their own cutoff and k-meshes, with no correction. The electrons' responses are plain r²SCAN's. The spectrum is of independent electrons on a finer mesh, with the empty bands raised by HSE06's shift. Tauc's line is fitted where α is 30,000 to 200,000 per cm, and no gap is given where it ends well below the cells' lowest transitions. The index is at 633 nm, from ε∞ in a finite field, with that spectrum's dispersion.", "check_against_measurements": {"summary": "Against measurements on dense films and bulk glasses of oxides and oxynitrides, this method's mean error, and its root-mean-square error in a change, were: density 1% low and 5% (45 cases); Young's modulus 18% low and 21% (29 cases); index 1% high and 3% (34 cases); dielectric constant κ 3% low and 37% (76 cases); Tauc gap 13% low and 23% (31 cases, and 1 with no value). Over amorphous materials of all sorts, they were 1% high and 2% for 50 bond lengths, and 1% high and 13% for 53 coordination numbers. No formation energy or thermal conductivity was compared.", "properties": {"density": {"bar": "met", "least_change_taken_as_resolved": "12%"}, "Young's modulus": {"bar": "missed, with an error in a change of 21% (23% among films), against a bar of 11% and 64% for predicting no change", "least_change_taken_as_resolved": "26%"}, "refractive index": {"bar": "missed, with an error in a change of 4.1% among films, against a bar of 3.5% and 19% for predicting no change", "least_change_taken_as_resolved": "7%"}, "dielectric constant κ": {"bar": "missed, with an error in a change of 37% (45% among films), against a bar of 15% and 90% for predicting no change", "least_change_taken_as_resolved": "45%"}, "Tauc gap": {"bar": "missed, with an error in a change of 23%, against a bar of 9% and 39% for predicting no change", "least_change_taken_as_resolved": "26%"}, "mean bond length": {"bar": "missed, with an error in a change of 2.7% among films, against a bar of 2% and 22% for predicting no change", "least_change_taken_as_resolved": "4%"}, "mean coordination number": {"bar": "missed, with an error in a change of 13% (15% among films), against a bar of 10% and 69% for predicting no change", "least_change_taken_as_resolved": "17%"}}}, "atoms_in_the_cell": {"Al": 30, "Ba": 14, "O": 59}, "density_g_per_cm3": 3.905, "youngs_modulus_gpa": 64.141, "mean_coordination": 5.045, "mean_bond_length_angstrom": 2.239, "formation_energy_ev_per_atom": -3.242, "static_dielectric_constant": 10.404, "refractive_index": 1.693, "tauc_gap_ev": 5.451, "bulk_modulus_gpa": 57.08, "shear_modulus_gpa": 24.431, "electronic_dielectric_constant": 2.81, "hse06_gap_between_levels_at_gamma_ev": 4.683, "failures": [], "structure_from_the_learned_potential": {"cubic_cell_side_angstrom": 11.587, "positions_angstrom": {"Al": [[3.678, 4.525, 0.919], [4.772, 9.218, 3.944], [0.406, 7.018, 7.326], [1.699, 2.295, 1.417], [0.432, 0.913, 10.555], [10.53, 4.314, 6.188], [9.332, 0.211, 9.148], [8.444, 4.386, 11.309], [5.515, 4.838, 9.912], [4.644, 0.54, 6.974], [11.093, 11.499, 1.596], [8.374, 6.21, 1.958], [9.731, 10.92, 3.794], [10.392, 3.015, 9.2], [2.598, 10.414, 6.234], [4.269, 2.873, 7.866], [10.877, 10.07, 6.694], [8.416, 10.826, 0.054], [3.159, 11.359, 9.242], [3.579, 7.713, 6.195], [8.409, 1.817, 1.855], [5.962, 7.244, 8.187], [6.816, 11.135, 2.682], [6.462, 3.995, 1.998], [9.58, 8.677, 1.31], [5.021, 9.68, 8.574], [11.137, 2.315, 3.631], [2.906, 7.289, 2.214], [0.857, 8.555, 1.628], [8.643, 3.988, 3.912]], "Ba": [[6.419, 6.13, 4.928], [4.581, 1.751, 3.7], [6.077, 7.899, 0.423], [2.159, 4.999, 4.848], [10.609, 7.579, 4.226], [1.132, 1.736, 7.073], [11.583, 5.107, 0.87], [7.938, 1.791, 6.437], [3.351, 10.576, 1.014], [7.586, 9.481, 6.35], [9.22, 6.333, 8.952], [2.473, 5.318, 9.203], [0.221, 9.11, 10.122], [5.856, 1.375, 10.952]], "O": [[0.277, 6.638, 9.036], [6.104, 8.5, 9.43], [0.898, 10.723, 6.484], [11.019, 7.691, 1.163], [0.384, 1.284, 0.698], [7.812, 3.277, 0.95], [1.401, 7.756, 3.122], [4.915, 3.433, 1.532], [11.32, 3.003, 5.249], [9.429, 2.602, 3.122], [9.235, 9.3, 11.328], [8.058, 11.355, 3.959], [5.085, 5.812, 8.547], [2.24, 3.627, 0.363], [7.901, 11.567, 10.154], [9.94, 3.852, 10.641], [2.947, 1.245, 1.946], [7.222, 4.816, 10.182], [6.226, 8.572, 4.572], [0.756, 3.128, 2.689], [4.239, 8.376, 2.477], [3.642, 1.208, 8.353], [9.336, 0.513, 1.072], [3.064, 5.568, 2.204], [6.943, 3.646, 3.663], [0.748, 10.253, 1.206], [2.085, 7.178, 6.926], [4.522, 10.684, 10.091], [8.869, 4.14, 5.626], [10.578, 4.11, 7.884], [9.014, 5.897, 0.379], [8.41, 7.887, 2.296], [7.44, 7.028, 7.29], [10.669, 11.461, 10.219], [5.394, 2.125, 6.676], [1.791, 11.455, 10.231], [9.337, 5.401, 3.176], [6.702, 5.719, 1.932], [4.447, 5.426, 11.195], [0.376, 2.274, 9.48], [7.066, 10.355, 1.114], [9.671, 10.965, 7.631], [3.195, 10.18, 7.934], [11.376, 5.865, 6.038], [4.821, 8.277, 7.317], [2.217, 7.964, 0.663], [10.933, 8.408, 7.223], [6.779, 1.232, 2.107], [3.383, 9.213, 5.19], [5.8, 10.959, 7.515], [4.05, 6.443, 5.136], [11.02, 0.554, 3.358], [4.956, 3.263, 9.408], [3.395, 0.329, 5.77], [10.092, 9.931, 5.142], [5.186, 10.835, 3.296], [10.115, 10.001, 2.358], [2.908, 3.681, 7.172], [9.199, 1.875, 8.62]]}}, "structure_relaxed_by_dft": {"cubic_cell_side_angstrom": 11.606, "positions_angstrom": {"Al": [[3.682, 4.535, 0.915], [4.774, 9.248, 3.95], [0.414, 7.028, 7.339], [1.697, 2.311, 1.424], [0.445, 0.922, 10.578], [10.549, 4.319, 6.198], [9.358, 0.21, 9.166], [8.449, 4.402, 11.313], [5.517, 4.845, 9.923], [4.661, 0.522, 6.992], [11.102, 11.523, 1.601], [8.386, 6.226, 1.95], [9.739, 10.945, 3.806], [10.422, 3.022, 9.215], [2.602, 10.422, 6.247], [4.295, 2.862, 7.889], [10.896, 10.082, 6.709], [8.429, 10.853, 0.06], [3.172, 11.361, 9.265], [3.59, 7.712, 6.199], [8.424, 1.83, 1.848], [5.964, 7.232, 8.185], [6.823, 11.165, 2.687], [6.472, 4.005, 1.991], [9.588, 8.7, 1.321], [5.031, 9.674, 8.588], [11.149, 2.322, 3.634], [2.908, 7.303, 2.217], [0.852, 8.571, 1.644], [8.656, 3.999, 3.912]], "Ba": [[6.438, 6.161, 4.917], [4.595, 1.77, 3.711], [6.076, 7.942, 0.429], [2.15, 5.013, 4.835], [10.622, 7.591, 4.249], [1.154, 1.741, 7.091], [11.589, 5.132, 0.853], [7.974, 1.786, 6.438], [3.335, 10.605, 1.027], [7.613, 9.487, 6.376], [9.241, 6.347, 8.949], [2.464, 5.286, 9.22], [0.216, 9.121, 10.156], [5.849, 1.351, 10.986]], "O": [[0.286, 6.655, 9.058], [6.109, 8.481, 9.439], [0.903, 10.734, 6.516], [11.026, 7.708, 1.189], [0.388, 1.285, 0.707], [7.828, 3.291, 0.945], [1.399, 7.755, 3.132], [4.922, 3.444, 1.529], [11.33, 2.999, 5.26], [9.442, 2.613, 3.119], [9.258, 9.33, 11.355], [8.062, 11.383, 3.97], [5.076, 5.805, 8.548], [2.234, 3.643, 0.368], [7.925, 11.601, 10.178], [9.948, 3.87, 10.645], [2.952, 1.263, 1.951], [7.227, 4.85, 10.189], [6.226, 8.601, 4.588], [0.753, 3.141, 2.696], [4.233, 8.405, 2.485], [3.669, 1.195, 8.379], [9.351, 0.528, 1.064], [3.069, 5.581, 2.2], [6.954, 3.664, 3.66], [0.734, 10.269, 1.217], [2.091, 7.191, 6.932], [4.531, 10.665, 10.113], [8.89, 4.145, 5.627], [10.604, 4.115, 7.894], [9.027, 5.915, 0.368], [8.412, 7.903, 2.293], [7.447, 7.03, 7.282], [10.706, 11.485, 10.229], [5.421, 2.108, 6.7], [1.811, 11.482, 10.265], [9.345, 5.419, 3.175], [6.714, 5.73, 1.917], [4.441, 5.431, 11.202], [0.391, 2.288, 9.505], [7.075, 10.384, 1.117], [9.687, 10.963, 7.654], [3.213, 10.191, 7.944], [11.402, 5.87, 6.054], [4.834, 8.279, 7.317], [2.212, 7.986, 0.673], [10.944, 8.409, 7.221], [6.793, 1.242, 2.105], [3.389, 9.22, 5.2], [5.815, 10.955, 7.534], [4.06, 6.431, 5.147], [11.03, 0.56, 3.364], [4.97, 3.257, 9.438], [3.403, 0.323, 5.791], [10.109, 9.957, 5.155], [5.19, 10.862, 3.296], [10.109, 10.033, 2.363], [2.925, 3.663, 7.183], [9.241, 1.872, 8.624]]}}, "run_times": ["melt and quench on the learned potential PET-MAD-S 1.6 (with VASP's single points, to correct its pressure), 6 runs (98 to 103 atoms): 4,924 to 9,856 s each on 4 vCPUs (AMD EPYC).", "r²SCAN+rVV10 relaxation in VASP, 6 runs (98 to 103 atoms): 265 to 1,758 s each on 16 vCPUs (AMD EPYC, Intel Xeon).", "r²SCAN response to a field in VASP, 4 runs (103 atoms): 890 to 1,700 s each on 16 vCPUs (AMD EPYC, Intel Xeon).", "r²SCAN+rVV10 force constants in VASP, 4 runs (103 atoms): 509 to 1,014 s each on 16 vCPUs (AMD EPYC, Intel Xeon).", "r²SCAN+rVV10 elastic constants in VASP, 6 runs (98 to 103 atoms): 784 to 1,134 s each on 16 vCPUs (AMD EPYC, Intel Xeon).", "HSE06 levels in VASP, 4 runs (103 atoms): 227 to 502 s each on 16 vCPUs (AMD EPYC).", "r²SCAN optical spectrum in VASP, 4 runs (103 atoms): 512 to 1,144 s each on 16 vCPUs (AMD EPYC)."]}